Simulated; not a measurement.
{"formula": "Pb2EuAl3O8", "space_group": "Pn-3m", "property": "band gap", "method": {"name": "HSE06, without phonons or spin–orbit coupling", "program": "dft", "known_error": "We have no test on trivalent europium, whose empty 4f level may set the gap, and in our tests on three chalcogenides of divalent europium, whose gaps start from 4f levels, HSE06 was 1 to 1.5 eV narrower than the measured gap."}, "notes": ["Spin–orbit coupling, which is left out, splits a partly filled f shell, and may change this gap markedly.", "The remaining notes are on the crystal's structure and ground state.", "r²SCAN puts Eu's filled 4f levels too high, which narrows the gap of a compound of divalent Eu or closes it, and its volume can be 5% too small. It also binds trivalent Eu too weakly, by about 0.6 eV for each Eu atom beyond its usual error, in our test against measurement.", "r²SCAN can choose the wrong magnetic order, or give one to a crystal that really has none."], "caution": "The crystal's structure or ground state is in some doubt; see the notes after the results.", "values": {"band_gap_eV": 2.74, "gap_type": "direct", "valence_top_at": "Γ", "conduction_bottom_at": "Γ", "least_direct_gap_eV": 2.74, "band_gap_with_spin_orbit_eV": null}, "structure": {"origin_choice": 2, "cell": {"a": 9.494}, "sites": [["Pb", "8e", 0.384, 0.384, 0.384], ["Eu", "4b", 0, 0, 0], ["Al", "12f", 0.5, 0.25, 0.75], ["O", "8e", 0.1397, 0.1397, 0.1397], ["O", "24k", 0.0925, 0.0925, 0.7628]], "relaxed_in": "r²SCAN", "starting_structure": "a measured one from the Crystallography Open Database"}, "ground_state": {"method": "r²SCAN", "program": "dft", "energy_above_hull_meV_per_atom": 16, "band_gap_eV": 0.62, "band_gap_with_spin_orbit_eV": 0.61, "magnetic_order": "ferromagnetic", "kind_of_order_is_decided_in_this_method": false}, "notes_on_the_results": {"notes": ["Both edges belong to the majority spin.", "HSE06 with spin–orbit coupling isn't set up here for magnets. The change that the coupling makes in r²SCAN would leave a gap of 2.73 eV, but what it does to this partly filled shell there needn't hold in HSE06.", "The remaining notes are on the crystal's structure and ground state.", "Its Eu has a moment of about 6 μB, which marks it as trivalent, or nearly so. The real trivalent ion has no moment in its ground state, since its orbital moment, which is left out here, cancels its spin. r²SCAN also puts its one empty majority-spin 4f level at or just above the Fermi level, which closes any real gap or makes it far too narrow.", "The magnetic order is undecided, since the lowest states are too close to rank with confidence.", "The gap depends on the order: in r²SCAN and on the same k-points, another state, with opposed spins and no net moment, has a gap that is 0.06 eV wider.", "The ground state's band edges weren't searched for again with spin–orbit coupling, so its gap with that may be too wide."]}, "run_times": {"this_property": ["HSE06 single point (56 atoms, 2×2×2 k-mesh, spin-polarised): 43 s on 32 vCPUs (AMD EPYC)."]}}